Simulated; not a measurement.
{"formula": "NbHTeSe", "space_group": "R3m", "property": "spin–orbit splittings at the band edges", "method": {"name": "r²SCAN with spin–orbit coupling", "program": "dft", "known_error": "In our tests on 11 semiconductors with no atom heavier than tellurium, r²SCAN's split-off energies were typically 5% under the measured ones (in Carrier and Wei, arXiv:cond-mat/0403409), while its gaps are usually too narrow, and its spin splittings have had only one test against measurement (Sakano et al., arXiv:1205.3005)."}, "notes": ["The bands, and so the gap, were made self-consistent with spin–orbit coupling, with no atom moved.", "Coordinates of k are in the reciprocal axes of the conventional cell.", "The remaining notes are on the crystal's structure and ground state.", "The gap in r²SCAN+rVV10 is typically 20 to 30% too narrow, by our tests.", "With spin–orbit coupling a gap in r²SCAN+rVV10 is usually too narrow, so it needn't be nearer the real one than the gap without."], "structure": {"cell": {"a": 3.508, "c": 21.078}, "sites": [["Nb", "3a", 0, 0, 0], ["H", "3a", 0, 0, 0.3375], ["Te", "3a", 0, 0, 0.7608], ["Se", "3a", 0, 0, 0.5858]], "relaxed_in": "r²SCAN+rVV10", "starting_structure": "a calculated one from the Alexandria database"}, "values": {"r²SCAN_gap_without_the_coupling_eV": 1.3, "r²SCAN_gap_with_the_coupling_eV": 1.19, "valence_top_at": "near k = (0.01, 0.07, 1.41)", "conduction_bottom_at": "near k = (0.19, 0.19, 0.01)", "valence_spin_splitting_meV": 130, "conduction_spin_splitting_meV": 24}, "ground_state": {"method": "r²SCAN+rVV10", "program": "dft", "energy_above_hull_meV_per_atom": 6, "magnetic_order": "none"}, "notes_on_the_results": {"notes": ["Without the coupling, neither edge is a threefold level that lies clear of the other bands, so no split-off energy is given.", "Spins at the valence edge: the band's two branches lie 128 meV apart. The edge lies 0.157 Å⁻¹ from the zone-boundary point k = (0, 0, 1.5), where time reversal makes them meet, and 132 meV higher than the band there. That is more than the splitting, so the edge has been moved by something else, and no linear coefficient describes it. Close to that point the band's branches part by 2αk, with α of 0.83 eV Å across [0 0 1] and next to nothing along it, which doesn't count as the edge's.", "Spins at the conduction edge: the band's two branches lie 24 meV apart. The edge is a valley away from the k-points at which time reversal makes them meet, so it has no linear coefficient."]}, "run_times": {"this_property": ["r²SCAN single point, 2 runs (4 atoms): 5 s (196 k-points) and 13 s (578 k-points) on 4 vCPUs (Intel Xeon).", "r²SCAN single point with band energies, 4 runs (4 atoms, 196 k-points): from 8 s (bands at 11 k-points) to 16 s (bands at 96 k-points) on 4 vCPUs (Intel Xeon), summing to 45 s.", "r²SCAN+SOC single point with band energies (4 atoms, 196 k-points, with a search for the band edges over many further k-points): 37 s on 4 vCPUs (Intel Xeon).", "Together these used 6.7 vCPU-minutes."]}}